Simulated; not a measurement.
{"formula": "MoS2", "space_group": "P6_3/mmc", "property": "Seebeck coefficient against doping and temperature", "of": {"carriers": "holes"}, "method": {"name": "Boltzmann equation at a constant relaxation time, on HSE06's bands with spin–orbit coupling, as our own script fitted them to its levels and r²SCAN's", "program": "The DFT code and BoltzTraP2 26.3.1", "known_error": "In our only tests with gaps over 1 eV in r²SCAN, on three oxides and TiCoSb, whose gaps reach 2.2 eV, it fell short of all 14 measured coefficients, typically by a third. Our checks add no k-points between the lines that a note describes, so a value can occasionally be off by several times what they show, above all where many bands cross near an edge, as in a supercell."}, "notes": ["Each mass is that of one parabolic band with as many holes and the same conductivity or Seebeck coefficient.", "The values without an axis are for grains of all orientations side by side.", "While one sign of carrier conducts, the coefficient depends on how the relaxation time changes with energy, and not on its length. The second set of values has scattering in proportion to the density of states, which in doped crystals missed measurements by more, nearly always falling short, and sometimes had the wrong sign.", "Doping only moves the Fermi level in the static crystal's bands, which is crude at 10²¹ per cm³. Phonon drag and polarons are left out, and whether the crystal can be so doped or so heated isn't calculated."], "caution": "Some of these results are doubtful; see the notes after them.", "structure": {"cell": {"a": 3.176, "c": 12.514}, "sites": [["Mo", "2b", 0, 0, 0.25], ["S", "4f", "1/3", "2/3", 0.1258]], "relaxed_in": "r²SCAN+rVV10", "starting_structure": "a calculated one from the Materials Project"}, "values": {"net_doping_per_cm3": [1e+18, 1e+19, 1e+20, 1e+21], "seebeck_coefficient_microvolt_per_K": {"300 K": [451, 257, 94, 23], "600 K": [542, 345, 162, 49], "900 K": [596, 399, 210, 77]}, "seebeck_coefficient_with_scattering_by_density_of_states_microvolt_per_K": {"300 K": [406, 215, 65, 10], "600 K": [495, 299, 123, 13], "900 K": [546, 349, 163, 21]}, "seebeck_coefficient_by_axis_microvolt_per_K": {"a": {"300 K": [451, 257, 95, 24], "600 K": [542, 345, 162, 53], "900 K": [596, 399, 210, 84]}, "c": {"300 K": [450, 257, 93, null], "600 K": [543, 346, 164, null], "900 K": [597, 400, 210, 63]}}, "conductivity_over_relaxation_time_1e18_per_ohm_m_s": {"300 K": [0.039, 0.39, 3.8, 35], "600 K": [0.038, 0.38, 3.8, 34], "900 K": [0.038, 0.37, 3.7, 34]}, "conductivity_over_relaxation_time_by_axis_1e18_per_ohm_m_s": {"a": {"300 K": [0.04, 0.4, 3.9, 35], "600 K": [0.039, 0.39, 3.8, 35], "900 K": [0.038, 0.38, 3.8, 35]}, "c": {"300 K": [0.037, 0.37, 3.6, null], "600 K": [0.036, 0.36, 3.6, null], "900 K": [0.036, 0.36, 3.6, 31]}}, "undoped_seebeck_coefficient_microvolt_per_K": {"900 K": -49}, "undoped_seebeck_coefficient_with_scattering_by_density_of_states_microvolt_per_K": {"900 K": 604}, "undoped_seebeck_coefficient_by_axis_microvolt_per_K": {"a": {"900 K": -188}, "c": {"900 K": 481}}, "undoped_conductivity_over_relaxation_time_1e18_per_ohm_m_s": {"900 K": 0.0015}, "undoped_conductivity_over_relaxation_time_by_axis_1e18_per_ohm_m_s": {"a": {"900 K": 0.0018}, "c": {"900 K": 0.00096}}, "undoped_carriers_of_each_sign_per_cm3": {"900 K": 2.1e+16}, "fermi_level_below_the_valence_band_top_eV": {"300 K": [-0.07, -0.01, 0.1, 0.47], "600 K": [-0.2, -0.07, 0.08, 0.46], "900 K": [-0.34, -0.16, 0.05, 0.44]}, "conductivity_mass_in_electron_masses": {"300 K": [0.73, 0.73, 0.74, 0.82], "600 K": [0.74, 0.74, 0.75, 0.83], "900 K": [0.75, 0.75, 0.76, 0.84]}, "seebeck_mass_in_electron_masses": {"300 K": [0.72, 0.72, 0.72, 0.76], "600 K": [0.73, 0.73, 0.74, 0.83], "900 K": [0.74, 0.74, 0.75, 0.89]}, "highest_power_factor_over_relaxation_time_1e10_W_per_m_K2_s": {"300 K": 3.6, "600 K": 10, "900 K": 20}, "doping_at_that_power_factor_per_cm3": {"300 K": 5e+19, "600 K": 2e+20, "900 K": 1e+21}, "seebeck_coefficient_at_that_power_factor_microvolt_per_K": {"300 K": 131, "600 K": 127, "900 K": 77}, "with_a_coefficient_of_at_least_100_microvolt_per_K": {"highest_power_factor_over_relaxation_time_1e10_W_per_m_K2_s": {"900 K": 19}, "doping_at_that_power_factor_per_cm3": {"900 K": 3e+20}, "seebeck_coefficient_at_that_power_factor_microvolt_per_K": {"900 K": 127}}, "gap_of_these_bands_eV": 1.42}, "ground_state": {"method": "r²SCAN+rVV10", "program": "dft", "energy_above_hull_meV_per_atom": 5, "magnetic_order": "none"}, "notes_on_the_results": {"notes": ["The bands are r²SCAN's, corrected by a fit to HSE06's own levels at 50 k-points. Near the edges the fit misses a point that is left out of it by about 4 meV, on average.", "The bands have a gap of 1.42 eV, against a gap of 1.04 eV in r²SCAN with spin–orbit coupling.", "The sums count the calculated bands' states within 1.2 eV of the band edges, with BoltzTraP2's limit on the Fermi function's argument (fd._FD_XMAX) set to 60. For the second set, our script finds the mean squared velocity at each energy in bins of 0.005 meV, on up to eight randomly shifted k-meshes.", "BoltzTraP2 interpolated the bands from 322 k-points that symmetry leaves distinct, and misses further points near the edges by about 1 meV. The crystal's lattice planes lie up to 12.5 Å apart, so each k-point near a band edge was put on a line of 12 across the zone, at right angles to those planes. As a check, the sums were repeated with lines of half as many, and with a Fourier series that is smoother from one line to the next, each time with other random shifts. That changes the given tables of Seebeck coefficients and conductivities by 5% or less, with a coefficient's size taken as at least 86 μV/K and at most 500. Any that it changes by over 5%, or doesn't give, is null, as is an axis's coefficient wherever its conductivity is. So is any mass or power factor that rests on one, or itself changes by over 10%, or whose best doping isn't settled.", "The undoped values hang on the gap, and the coefficient above all on the assumption that electrons and holes have the same relaxation time. At 900 K the two sets disagree even in its sign, so the bands alone don't settle it. At 900 K they hold only for a perfect crystal, since a real one's defects can outnumber so few carriers. At 300 and 600 K so few carriers cross the gap that they aren't given.", "The highest power factor is sought among the dopings of 10¹⁷ to 10²¹ per cm³ that give the coefficient the carriers' own sign, and leave the Fermi level within 0.5 eV of the gap. At 900 K it is still rising at one of those limits. At 900 K its coefficient is under 100 μV/K in size, so the carriers' own conduction of heat would leave a poor thermoelectric.", "The remaining notes are on the crystal's structure and ground state.", "The crystal lies 5 meV per atom above another structure of this formula, a measured one (COD 1531960) in space group P6_3/mmc too but with its atoms arranged differently.", "At its size, the gap in r²SCAN+rVV10 is typically 20 to 40% too narrow, by our tests, and can be under half the real one."]}, "run_times": {"this_property": ["r²SCAN single point, 2 runs (6 atoms): 3 s (98 k-points) and 3 s (432 k-points) on 4 vCPUs.", "r²SCAN single point with band energies, 3 runs (6 atoms, 98 k-points): from 3 s (bands at 6 k-points) to 5 s (bands at 10 k-points) on 4 vCPUs, summing to 12 s.", "r²SCAN+SOC single point with band energies, 4 runs (6 atoms, 98 k-points): from 8 s (bands at 4 k-points) to 14 s (bands at 38 k-points) on 4 vCPUs (AMD EPYC), summing to 44 s.", "r²SCAN+SOC single point with band energies, 2 runs (6 atoms, 98 k-points): 11 s (bands at 104 k-points) and 19 s (bands at 213 k-points) on 16 vCPUs.", "Gaussian-process model of a hybrid's correction to the bands, 3 runs: 1 to 2 s each on 4 vCPUs (AMD EPYC), summing to 5 s.", "HSE06+SOC single point with band energies, 2 runs (6 atoms, 98 k-points, light settings): 47 s (bands at 19 k-points) and 51 s (bands at 15 k-points) on 16 vCPUs (AMD EPYC).", "BoltzTraP2, band interpolation and Boltzmann transport, 3 runs (6 atoms, 6 bands): from 15 s (208 irreducible k-points) to 18 s (322 irreducible k-points) on 4 vCPUs (AMD EPYC), summing to 49 s.", "Together these used 42 vCPU-minutes."]}}